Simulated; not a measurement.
{"formula": "Sr3AlAs3", "space_group": "Cmce", "property": "point defect", "of": {"defect": "Co on Al's site"}, "method": {"name": "r²SCAN+rVV10 supercell at one k-point, searched from several starting structures in PBEsol, corrected for its size, and set against HSE06's band edges", "program": "VASP 6.6.1, with our DFT code for the band edges and the permittivity, and pydefect 0.10.1 for the correction", "known_error": "Twenty-nine levels of Ti to Cu, nearly all in tetrahedral semiconductors, were 0.2 eV from measured ones on average, but both in gaps of over 3.5 eV were 0.8 too high; formation energies were 0.5 eV off for Schottky and Frenkel pairs, nearly all in halides, and a like calculation of neutral oxygen vacancies was 0.8 eV off."}, "notes": ["Charges from +4 to −4 were calculated, in a supercell of 56 atoms whose images lie 10.1 Å apart. There, at one mean-value k-point, away from Γ, VASP relaxed 48 defect structures with PBEsol, and then, with r²SCAN+rVV10, the best at each charge that the defect held. A relaxation stops, often at its first step in the second functional, once it is predicted to gain under 4 meV more in the first or 8 meV in the second, and that gain is counted. One that runs out of steps may have up to 50 meV left. The size correction (after Kumagai and Oba) uses a static permittivity of 14.7 to 16.5 by axis.", "The remaining notes are on the crystal's structure and ground state.", "The gap in r²SCAN+rVV10 is typically 20 to 30% too narrow, by our tests."], "caution": "Some of these results are doubtful; see the notes after them.", "values": {"host_band_gap_eV": 1.58, "stable_charges": [1, 0, -1], "transition_levels": [{"charges": "+1/0", "above_valence_band_eV": 0.17, "below_conduction_band_eV": 1.42}, {"charges": "0/-1", "above_valence_band_eV": 0.72, "below_conduction_band_eV": 0.86}], "formation_energy_with_fermi_level_at_valence_band_top_eV": {"+3": 1.09, "+2": 0.5, "+1": 0.49, "0": 0.66, "-1": 1.37, "-2": 3.04, "-3": 5.52}, "formation_energy_with_fermi_level_in_mid_gap_eV": 0.58, "growth_for_these_energies": {"favours_the_defect": "most", "chemical_potentials_from_elements_at_0_K_eV": {"Co": 0.0, "Al": -1.17}, "in_equilibrium_with": ["elemental Co", "solid SrAs from the Materials Project"]}, "unpaired_electrons": {"+1": null, "0": 4, "-1": 3}, "capture_of_a_carrier": {"charge_before": 0, "captures": "electron", "zero_phonon_line_eV": 0.87, "relaxation_energy_eV": 0.25, "mean_phonon_energy_meV": 22, "huang_rhys_factor": 11.7, "classical_barrier_to_nonradiative_capture_eV": 0.38, "emission_peak_if_radiative_eV": 0.61, "emission_width_at_300_K_eV": 0.28}}, "structure": {"cell": {"a": 19.129, "b": 6.564, "c": 12.688}, "sites": [["Sr", "8f", 0, 0.174, 0.1512], ["Sr", "16g", 0.1769, 0.1877, 0.8687], ["Al", "8d", 0.4153, 0, 0], ["As", "8f", 0, 0.2096, 0.3976], ["As", "16g", 0.1586, 0.2042, 0.6201]], "relaxed_in": "r²SCAN+rVV10", "starting_structure": "a measured one from the Crystallography Open Database"}, "ground_state": {"method": "r²SCAN+rVV10", "program": "our DFT code", "energy_above_hull_meV_per_atom": 0, "magnetic_order": "none"}, "notes_on_the_results": {"notes": ["Aligned by the mean electrostatic potential, HSE06's valence-band top lies 0.23 eV below r²SCAN+rVV10's, and its conduction-band bottom 0.10 eV above r²SCAN+rVV10's, whose gap is 1.26 eV with the supercell's settings. Unless it is said below, a deep level stays put while those edges move, so its depth changes by that edge's shift.", "At a charge of 0, with four unpaired electrons and 77% of the atoms' spin on one Co, it has 4 As at 2.38 to 2.50 Å, where Al had 4 As at 2.48 Å. At a charge of −1, with three unpaired electrons and 88% of the atoms' spin on one Co, it has 4 As at 2.47 to 2.51 Å, where Al had 4 As at 2.48 Å. At a charge of +1, with three unpaired electrons and 82% of the atoms' spin on one Co, it has 4 As at 2.33 to 2.44 Å, where Al had 4 As at 2.48 Å.", "At a charge of 0 the defect can capture an electron from the conduction-band bottom, which frees 0.87 eV. The atoms then move, by 2.0 amu^½ Å in mass-weighted distance, and give 0.25 eV to phonons, so the emission peaks at 0.61 eV. Of that relaxation, 0.11 eV is the correction for the cell's size, mostly for the ions' polarisation beyond it. The motion and its forces are only those within the cell. By the forces that set off that motion, the phonons' mean energy is 22 meV, and so the Huang–Rhys factor is 12. That makes the band 0.17 eV wide at half its height in the cold, and 0.28 eV at 300 K. The two states' parabolas cross 0.38 eV up, which is the classical barrier to capture without light. Any error in HSE06's gap passes into these energies. Stiff modes rule the phonons' mean energy, so the Huang–Rhys factor is a lower bound. This isn't the light of a transition within Co's own d or f shells, which wasn't calculated. In our tests in GaN, this method's emission peaks were 0.15 to 0.9 eV too low.", "Where Co has a partly filled d or f shell, its levels are less sure, since r²SCAN misplaces such a shell. The spin isn't settled, since with five unpaired electrons the charge of +1 lies only about 0.05 eV higher than with three.", "With the Fermi level at the valence-band top, the formation energy is 8.35 eV at a charge of −4. By these runs that charge is never stable, and in a larger cell the defect may not keep it.", "With the Fermi level less than 0.21 eV below the conduction-band bottom its energy is below zero, so it would form until it had pushed the Fermi level back.", "At a charge of +3 and +2, where it isn't stable, the last carriers may be the band's own, which only so small a cell holds near the defect. The level (+1/0) lies inside r²SCAN's own valence band, and would leave the gap if it moved with that edge to HSE06's. An electron that might trap itself beside it wasn't sought. Only the nearest neighbours are listed, so longer bonds may be left out.", "The remaining notes are on the crystal's structure and ground state.", "Learned potentials relaxed some other structures of this formula and put them higher, and DFT didn't calculate them, so one may still be lower."]}, "run_times": {"this_property": ["Our DFT code, r²SCAN single point (28 atoms, 12 k-points): 18 s on 4 vCPUs (AMD EPYC).", "Our DFT code, r²SCAN single point (28 atoms, 48 k-points): 16 s on 16 vCPUs (AMD EPYC).", "Our DFT code, r²SCAN single point with band energies (28 atoms, 12 k-points, bands at 31 k-points): 17 s on 16 vCPUs (AMD EPYC).", "Our DFT code, r²SCAN single point with band energies (28 atoms, 12 k-points, bands at 4 k-points): 22 s on 4 vCPUs (AMD EPYC).", "Our DFT code, HSE06 single point (28 atoms, 12 k-points): 2.5 min on 32 vCPUs (AMD EPYC).", "Our DFT code, r²SCAN single point with band energies (28 atoms, 45 k-points, bands at 4 k-points): 46 s on 4 vCPUs (Intel Xeon 6975P-C).", "Our DFT code, r²SCAN DFPT Γ-point phonons, permittivity and Born charges with their ground state (28 atoms, 45 k-points, further k-points of its own for the field's response): 18 min on 16 vCPUs (AMD EPYC).", "pydefect, finite-size charge corrections, 58 runs: 2 to 3 s each on 4 vCPUs, summing to 2.2 min.", "Its runs, timed or not, include those on the perfect crystal, and any on an element, but not those behind its hull of competing phases."]}}